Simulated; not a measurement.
{"property": "hyperfine couplings of a paramagnetic defect, as ESR and ENDOR would see them", "host": "zinc-blende GaP", "formula": "GaP", "defect": "Pd on a site of Ga", "symbol": "Pd_Ga", "charge": -1, "spin_S": "1", "method": "Every coupling is calculated by DFT, and not measured, in the plane-wave PAW program VASP 6.6.1 (a patched build), with the tensors as in Szász, Hornos, Marsman and Gali (Phys. Rev. B 88, 075202). Each is under its method's name: the screened hybrid HSE06; DD-PBE0, an unscreened hybrid with a share of 1/ε∞ = 0.107 of exact exchange (with ε∞ from r²SCAN in our DFT code); the meta-GGA r²SCAN; or the GGA PBEsol. With less exact exchange a trapped carrier tends to spread further. The cell has 216 sites, on r²SCAN's lattice from our DFT code, with one mean-value k-point, a cutoff of 400 eV and the PAW files Ga_GW, P_GW and Pd_sv_GW. The starting structure and the spin came from an earlier search over sites, shapes and spins, in r²SCAN and HSE06 in our DFT code. That state was first relaxed more tightly in HSE06 in that program. HSE06 relaxed it at that spin, aiming at forces under 0.05 eV/Å. Each method was then made self-consistent at that one structure and spin, from HSE06's orbitals. To show the one k-point's error, which is probably smaller in the hybrids, PBEsol was also run on a 2×2×2 Monkhorst–Pack mesh. The contact term includes VASP's perturbative term for the core's polarisation at Pd, which VASP finds with a GGA's potential in every method. It leaves out the frozen core's polarisation at Ga and P. No quadrupole coupling is given for Pd and Ga, as the field gradient there depends too much on the PAW file or on spin–orbit coupling. No zero-field splitting is given, since this method can't give one for spins on heavier atoms or on separate anions. The calculation is scalar-relativistic, with no spin–orbit coupling, and so has no g shift and no orbital term. It has no vibrations either. Nuclear spins, moments and abundances are from EasySpin's table, after Stone (IAEA INDC(NDS)-0658 and 0650).", "lab_check": "For transition-metal guests' own nuclei, the method missed its check against 28 measured couplings: HSE06's median error in a coupling's size was 39%, with 8 within 30%. DD-PBE0's was 39%, r²SCAN's 51% and PBEsol's 48%. Even the 16 d³ and d⁵ ions of V to Fe, which have little orbital moment, were all too small in size in HSE06, by 30 to 57%. The 5 d⁷ and d⁸ ions of Co, Ni and Cu, whose orbital term is left out, were all too large, by 15 to 216%. For nuclei other than transition-metal guests' own, the method passed its check against 73 measured couplings of 45 centres: HSE06's median error in a coupling's size was 7%, with 65 within 30%. DD-PBE0's was 7%, r²SCAN's 10% and PBEsol's 19%. HSE06's median error in 16 measured quadrupole couplings' sizes was 8%, and 58 of 71 centres had the point group of their source's model. Signs weren't checked, and many of the measured values were read from abstracts or from others' tables. Another 8 measured centres have no finished calculation.", "known_error": "In tests in HSE06 on a few centres, the largest coupling of the atom with the most spin changed by up to 7% in a cell twice as large (5 centres, in SiC, AlN, Si₃N₄ and HfO₂), by up to 3% with a higher cutoff and finer grids (9 centres), and by under 1% when relaxed further (10). In the first two of those tests, weaker couplings changed by up to 11% and 6%. All of those were at the Γ point. For five more centres in smaller cells of InGaZnO₄, In₂O₃ and ZnO, three of them at a mean-value point, the higher cutoff and finer grids changed none by over 4%. In narrower gaps the spin reaches further, and the errors are larger: for Se⁺ in Si, in PBEsol, 512 sites on a mesh changed the nearest Si's coupling by about 20%, and a weaker one by over a factor of two. Each PAW file was tested on a few small radicals or free ions, against all-electron X2C in PySCF in the same functional, with the coupling's operator by our own code. Each isotope below has VASP's error in a for the worst test with s-like spin, and for the worst with pure p or d spin, whose a comes from polarisation alone, where there was such a test. Those errors are percentages of the all-electron HSE06 value, and a positive one lies on the side away from zero. With p or d spin, much of r²SCAN's and PBEsol's difference from HSE06 in a is this error in the core's treatment, so b and the atoms' spins compare the functionals more fairly. The field gradients weren't tested in that way. Quadrupole couplings of B, Zn, Ga, Ge and In may be somewhat off. Searching 47 defects again, with three times the random moves, found a state that was over 0.1 eV lower at 5 of their 154 stable charges (3%), all in oxides.", "definitions": "Couplings are for H = S·A·I, with the state's whole spin S, and include the sign of the isotope's magnetic moment. The isotropic part a is the contact term. The axial part b is half of the dipolar principal value of largest size, so an axial tensor has a + 2b along its axis and a − b across it. At g = 2, 28.0 MHz splits a line by 1 mT. Vzz is the electric field gradient's principal value of largest size, and η is |Vxx − Vyy|/|Vzz|. In the methods other than HSE06, b and Vzz are from the principal values whose axes lie nearest to HSE06's. An atom's spin is the net spin, in electrons, of all the space that is nearer to it than to any other atom, so a vacancy's is shared among its neighbours. The parts by angular momentum are those within its PAW sphere, which misses much of a diffuse orbital and can take in some of a neighbour's. Places are in Å from the defect's middle. They and the axes are in the Cartesian frame of the primitive cell below. A small v is a vacancy.", "notes": ["Another state, with S = 0, was relaxed too, and in HSE06 lies 0.08 eV above this one, which is too close to tell which is the ground state.", "In DD-PBE0, PBEsol and PBEsol on the mesh the spin has clearly less symmetry than the point group given, so the values there are means over unlike nuclei or directions.", "Spin lies in the d shell of Pd. Except in high-spin d⁵ and octahedral d³, the missing orbital term can change its couplings by up to a factor of three, or even their sign.", "The energy changes little in HSE06 as the spin is shared otherwise among its atoms, so a real centre may share it otherwise, or show an average."], "structure_in_HSE06": {"in_words": "One Pd lies on a 4-fold site of Ga, with 4 P at 2.34 to 2.36 Å.", "atoms_as_element_x_y_z_spin": ["Pd 0.00 0.00 0.00 0.74", "P 1.43 -1.43 -1.16 0.12", "P -1.43 1.43 -1.21 0.12", "P 1.34 1.29 1.45 0.26", "P -1.29 -1.34 1.45 0.26"]}, "spin_on_all_atoms_by_element": {"HSE06": {"Ga": 0.21, "P": 1.04, "Pd": 0.74}, "DD-PBE0": {"Ga": 0.24, "P": 1.09, "Pd": 0.67}, "r²SCAN": {"Ga": 0.21, "P": 1.11, "Pd": 0.68}, "PBEsol": {"Ga": 0.27, "P": 1.14, "Pd": 0.59}, "PBEsol on the mesh": {"Ga": 0.29, "P": 1.11, "Pd": 0.6}}, "isotopes": {"¹⁰⁵Pd": {"I": "5/2", "γ/2π_MHz/T": -1.959, "Q_barn": 0.66, "natural_abundance_percent": 22.33, "tests_on_radicals": {"with pure d spin": {"all_electron_a_in_HSE06_MHz": 134, "VASP's_error_percent": {"HSE06": 2, "r²SCAN": 11, "PBEsol": 0}}}}, "³¹P": {"I": "1/2", "γ/2π_MHz/T": 17.251, "natural_abundance_percent": 100.0, "tests_on_radicals": {"with s-like spin": {"all_electron_a_in_HSE06_MHz": 1159, "VASP's_error_percent": {"HSE06": 2, "r²SCAN": -4, "PBEsol": 3}}, "with pure p spin": {"all_electron_a_in_HSE06_MHz": 131, "VASP's_error_percent": {"HSE06": 14, "r²SCAN": -21, "PBEsol": 31}}, "VASP's_error_in_b_in_HSE06_percent": -1}}, "⁶⁹Ga": {"I": "3/2", "γ/2π_MHz/T": 10.248, "Q_barn": 0.171, "natural_abundance_percent": 60.108, "tests_on_radicals": {"with s-like spin": {"all_electron_a_in_HSE06_MHz": 1783, "VASP's_error_percent": {"HSE06": 1, "r²SCAN": -4, "PBEsol": 1}}, "with pure p spin": {"all_electron_a_in_HSE06_MHz": -310, "VASP's_error_percent": {"HSE06": 6, "r²SCAN": 39, "PBEsol": 2}}, "VASP's_error_in_b_in_HSE06_percent": 3}}}, "about_the_shells": "No symmetry was imposed on the runs. The approximate point group has those of the crystal's operations that keep the nearby atoms within 0.07 Å (0.2 Å in a flexible network, if its bonds match), and the main spins and their couplings within 15%, in HSE06 or on a mesh if one was run. Spins and tensors are averaged over it, since the supercell and its k-point often have less symmetry than the defect. Where they split like nuclei by more than that, the group found is too low. A shell is the nuclei of one element that lie about as far from the defect's middle and whose principal values match within about 5% of the largest, by symmetry or by chance. Its values are their mean, and its place, neighbours and axis are those of one of them. Only the defect's own atoms, those with the most spin and the most strongly coupled are given, and none that lies nearly as close to the defect's image in the next cell. The values are for one frozen structure, whose spin can be gathered on fewer atoms than ESR finds. A real centre that hops or tunnels between like distortions shows their average, and one on another of the host's sites may differ. This centre's point group is instead that of a tighter relaxation in our DFT code. Its atoms' places here fit that group too, but its main spins or their tensors depart from it by over 15%, so their means are rougher than usual.", "approximate_point_group": "C2v", "shells": [{"nucleus": "¹⁰⁵Pd", "count": 1, "role": "the defect's own and the one with the most spin in HSE06", "place_Å": "0.00 0.00 0.00", "neighbours": "4 P at 2.34 to 2.36 Å", "spin_on_each_atom": {"HSE06": 0.743, "DD-PBE0": 0.674, "r²SCAN": 0.681, "PBEsol": 0.592, "PBEsol on the mesh": 0.599}, "spin_in_its_sphere_in_HSE06": {"p": 0.042, "d": 0.556}, "isotropic_a_MHz": {"HSE06": 32.9, "DD-PBE0": 22.1, "r²SCAN": 31.2, "PBEsol": 8.17, "PBEsol on the mesh": 7.92}, "core's_part_of_a_in_HSE06_MHz": 10.7, "axial_b_MHz": {"HSE06": -7.12, "DD-PBE0": -6.64, "r²SCAN": -6.3, "PBEsol": -5.96, "PBEsol on the mesh": -6.22}, "principal_values_in_HSE06_MHz": [46.8, 33.2, 18.7]}, {"nucleus": "³¹P", "count": 2, "place_Å": "1.34 1.29 1.45", "from_the_nearest_atom_with_the_most_spin_Å": 2.36, "neighbours": "3 Ga at 2.34 to 2.35 Å and 1 Pd at 2.36 Å", "spin_on_each_atom": {"HSE06": 0.258, "DD-PBE0": 0.253, "r²SCAN": 0.258, "PBEsol": 0.236, "PBEsol on the mesh": 0.237}, "spin_in_its_sphere_in_HSE06": {"s": 0.02, "p": 0.131, "d": 0.002}, "isotropic_a_MHz": {"HSE06": 196, "DD-PBE0": 172, "r²SCAN": 195, "PBEsol": 154, "PBEsol on the mesh": 159}, "axial_b_MHz": {"HSE06": 39.4, "DD-PBE0": 38.4, "r²SCAN": 38.1, "PBEsol": 35.0, "PBEsol on the mesh": 35.2}, "principal_values_in_HSE06_MHz": [275, 159, 154], "axis_of_b_in_HSE06": "0.59 0.59 0.55"}, {"nucleus": "³¹P", "count": 2, "place_Å": "-1.43 1.43 -1.21", "from_the_nearest_atom_with_the_most_spin_Å": 2.36, "neighbours": "3 Ga at 2.30 to 2.33 Å and 1 Pd at 2.36 Å", "spin_on_each_atom": {"HSE06": 0.122, "DD-PBE0": 0.124, "r²SCAN": 0.125, "PBEsol": 0.123, "PBEsol on the mesh": 0.121}, "spin_in_its_sphere_in_HSE06": {"s": 0.005, "p": 0.057, "d": 0.005}, "isotropic_a_MHz": {"HSE06": 45.2, "DD-PBE0": 38.0, "r²SCAN": 50.6, "PBEsol": 35.3, "PBEsol on the mesh": 34.6}, "axial_b_MHz": {"HSE06": 15.6, "DD-PBE0": 15.4, "r²SCAN": 15.4, "PBEsol": 14.4, "PBEsol on the mesh": 14.3}, "principal_values_in_HSE06_MHz": [76.4, 32.2, 27.0], "axis_of_b_in_HSE06": "0.44 -0.44 0.79"}, {"nucleus": "⁶⁹Ga", "count": 4, "place_Å": "2.72 -0.05 -2.55", "from_the_nearest_atom_with_the_most_spin_Å": 3.73, "neighbours": "4 P at 2.35 to 2.38 Å", "spin_on_each_atom": {"HSE06": 0.021, "DD-PBE0": 0.021, "r²SCAN": 0.02, "PBEsol": 0.023, "PBEsol on the mesh": 0.024}, "spin_in_its_sphere_in_HSE06": {"s": 0.004, "p": 0.009, "d": 0.006}, "isotropic_a_MHz": {"HSE06": 29.5, "DD-PBE0": 30.7, "r²SCAN": 30.6, "PBEsol": 31.8, "PBEsol on the mesh": 35.3}, "axial_b_MHz": {"HSE06": 2.59, "DD-PBE0": 2.59, "r²SCAN": 2.62, "PBEsol": 2.54, "PBEsol on the mesh": 2.55}, "principal_values_in_HSE06_MHz": [34.7, 27.3, 26.6], "axis_of_b_in_HSE06": "0.48 0.76 -0.45"}, {"nucleus": "³¹P", "count": 2, "place_Å": "4.09 4.07 1.49", "from_the_nearest_atom_with_the_most_spin_Å": 5.96, "neighbours": "4 Ga at 2.36 to 2.38 Å", "spin_on_each_atom": {"HSE06": 0.028, "DD-PBE0": 0.03, "r²SCAN": 0.031, "PBEsol": 0.034, "PBEsol on the mesh": 0.031}, "spin_in_its_sphere_in_HSE06": {"s": 0.002, "p": 0.016}, "isotropic_a_MHz": {"HSE06": 22.6, "DD-PBE0": 22.1, "r²SCAN": 26.7, "PBEsol": 23.4, "PBEsol on the mesh": 27.7}, "axial_b_MHz": {"HSE06": 5.38, "DD-PBE0": 5.86, "r²SCAN": 5.86, "PBEsol": 6.41, "PBEsol on the mesh": 5.63}, "principal_values_in_HSE06_MHz": [33.3, 17.4, 17.0], "axis_of_b_in_HSE06": "0.65 0.65 0.40"}, {"nucleus": "³¹P", "count": 4, "place_Å": "4.10 1.34 4.22", "from_the_nearest_atom_with_the_most_spin_Å": 6.03, "neighbours": "4 Ga at 2.36 to 2.37 Å", "spin_on_each_atom": {"HSE06": 0.021, "DD-PBE0": 0.023, "r²SCAN": 0.024, "PBEsol": 0.026, "PBEsol on the mesh": 0.026}, "spin_in_its_sphere_in_HSE06": {"s": 0.002, "p": 0.012}, "isotropic_a_MHz": {"HSE06": 19.7, "DD-PBE0": 19.5, "r²SCAN": 23.0, "PBEsol": 20.6, "PBEsol on the mesh": 22.1}, "axial_b_MHz": {"HSE06": 4.01, "DD-PBE0": 4.38, "r²SCAN": 4.41, "PBEsol": 4.79, "PBEsol on the mesh": 4.7}, "principal_values_in_HSE06_MHz": [27.7, 15.8, 15.5], "axis_of_b_in_HSE06": "0.64 0.44 0.63"}, {"nucleus": "³¹P", "count": 4, "place_Å": "4.10 -1.38 -3.95", "from_the_nearest_atom_with_the_most_spin_Å": 5.86, "neighbours": "4 Ga at 2.36 to 2.38 Å", "spin_on_each_atom": {"HSE06": 0.02, "DD-PBE0": 0.021, "r²SCAN": 0.022, "PBEsol": 0.023, "PBEsol on the mesh": 0.023}, "spin_in_its_sphere_in_HSE06": {"s": 0.002, "p": 0.011}, "isotropic_a_MHz": {"HSE06": 19.1, "DD-PBE0": 19.2, "r²SCAN": 22.5, "PBEsol": 20.5, "PBEsol on the mesh": 22.2}, "axial_b_MHz": {"HSE06": 3.72, "DD-PBE0": 3.96, "r²SCAN": 4.01, "PBEsol": 4.17, "PBEsol on the mesh": 4.14}, "principal_values_in_HSE06_MHz": [26.5, 15.5, 15.2], "axis_of_b_in_HSE06": "-0.64 0.42 0.64"}, {"nucleus": "⁶⁹Ga", "count": 2, "place_Å": "2.71 2.68 0.14", "from_the_nearest_atom_with_the_most_spin_Å": 3.81, "neighbours": "4 P at 2.35 to 2.38 Å", "spin_on_each_atom": {"HSE06": 0.02, "DD-PBE0": 0.021, "r²SCAN": 0.018, "PBEsol": 0.023, "PBEsol on the mesh": 0.024}, "spin_in_its_sphere_in_HSE06": {"s": 0.002, "p": 0.005, "d": 0.008}, "isotropic_a_MHz": {"HSE06": 15.0, "DD-PBE0": 17.8, "r²SCAN": 15.9, "PBEsol": 21.2, "PBEsol on the mesh": 26.4}, "axial_b_MHz": {"HSE06": 2.23, "DD-PBE0": 2.3, "r²SCAN": 2.13, "PBEsol": 2.34, "PBEsol on the mesh": 2.32}, "principal_values_in_HSE06_MHz": [19.4, 13.1, 12.3], "axis_of_b_in_HSE06": "-0.47 -0.47 0.75"}], "agreement_between_methods": {"about": "Each is against HSE06. The overlap is 1 − Σ|s − s′|/Σ(|s| + |s′|) over all atoms, and is 1 where their spins are the same. The counts and the mean are over the shells above that have a principal value of 5 MHz or more in HSE06, and the mean is of the changes' sizes, in the principal value whose axis lies nearest to that of HSE06's largest.", "DD-PBE0": {"overlap_of_the_atoms'_spins": 0.96, "shells_with_the_same_sign_of_a": "8 of 8", "same_strongest_shell": true, "mean_change_in_the_largest_principal_value_percent": 9}, "r²SCAN": {"overlap_of_the_atoms'_spins": 0.96, "shells_with_the_same_sign_of_a": "8 of 8", "same_strongest_shell": true, "mean_change_in_the_largest_principal_value_percent": 8}, "PBEsol": {"overlap_of_the_atoms'_spins": 0.9, "shells_with_the_same_sign_of_a": "8 of 8", "same_strongest_shell": true, "mean_change_in_the_largest_principal_value_percent": 20}}, "host_crystal": {"space_group": "F-43m", "primitive_cell_Å": ["2.7260 -2.7260 0.0000", "-2.7260 0.0000 -2.7260", "2.7260 2.7260 0.0000"], "supercell_matrix": [[-3, -6, -3], [-3, 0, 3], [-3, 0, -3]], "nearest_image_Å": 16.4}, "run_times": ["a rough start in PBEsol or PBEsol+U, an HSE06 relaxation, and the couplings in HSE06 and then in the three other methods, and in PBEsol on a mesh, in VASP (216 atoms): 17,045 s on 32 vCPUs (Intel Xeon).", "a rough start in PBEsol or PBEsol+U and an HSE06 relaxation of the other state, in VASP (216 atoms): 7,342 s on 32 vCPUs (AMD EPYC)."]}